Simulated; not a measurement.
{"formula": "CaSe", "space_group": "Fm-3m", "property": "relaxed structure and ground state", "method": {"name": "r²SCAN+D3", "program": "dft", "in_general": "The crystal is relaxed with density functional theory in a plane-wave PAW code, using r²SCAN+D3, with spin. That is r²SCAN, a meta-GGA functional, with the D3(BJ) correction for dispersion forces. DFT starts from a learned potential's guess (PET-MAD or PET-OMat) where that lies near the starting structure, and from the starting structure too where the guess goes far. A few collinear magnetic orders are tried wherever a moment survives, and the relaxation keeps the starting symmetry unless such an order lowers it. All this is at 0 K, for perfectly ordered crystals, without zero-point energy, spin–orbit coupling or a Hubbard U. D3 adds an attraction between pairs of atoms, whose strength goes by their elements and their numbers of neighbours. It is used with Becke–Johnson damping and without its three-body term. D4 has one, but its pair terms differ too, since they depend on charges and have other fitted numbers. In the binding between layers, chains or molecules, that difference outweighed the triples in about half of 38 crystals that we compared. For some elements the pairs' strength can change abruptly with the number of neighbours, which put steps of up to 75 meV per atom in the energies of their measured crystals as we scaled the cells. Such steps turned up with Cr, Mn, Fe, Co, Ni, Ge, Mo, Tc, Ru, Pd, In, Sn, W, Re, Tl and Pb, though seldom with some of them."}, "structure": {"cell": {"a": 5.896}, "sites": [["Ca", "4a", 0, 0, 0], ["Se", "4b", 0.5, 0.5, 0.5]], "relaxed_in": "r²SCAN+D3", "starting_structure": "a measured one from the Crystallography Open Database", "before_relaxation": {"space_group": "Fm-3m", "cell": {"a": 5.91}, "sites": [["Ca", "4a", 0, 0, 0], ["Se", "4b", 0.5, 0.5, 0.5]]}}, "values": {"volume_Å3_per_atom": 25.63, "density_g_per_cm3": 3.86, "formation_energy_eV_per_atom": -2.365, "band_gap_eV": 2.47, "least_direct_gap_eV": 3.43, "magnetic_order": "none"}, "measured": ["Measured at an unlisted temperature: a = 5.910 Å (Wyckoff, Crystal Structures, volume 1, 1963; COD 9008607). That cell is probably in the old kX units, and so may be 0.2% too short. The relaxed volume is 0.7% smaller."], "notes_on_the_results": {"notes": ["Relaxed CaSe: space group Fm-3m, 2 atoms in the primitive cell, 25.63 Å³ per atom, 3.86 g/cm³", "Neighbours: Ca has 6 Se at 2.95 Å [CaSe₆ octahedron]. Se has 6 Ca at 2.95 Å.", "Formation energy: −2.365 eV per atom, from fcc Ca (space group Fm-3m) and trigonal Se (space group P3_121).", "Magnetism: no moments survive from a start with parallel spins.", "Band gap (r²SCAN+D3): 2.47 eV, indirect, from Γ to X. The least direct gap is 3.43 eV, at X."]}, "run_times": {"this_calculation": ["The learned potential PET-MAD, first guess at the structure, which DFT may not use (2 atoms): 12 s on 4 vCPUs (Intel Xeon).", "r²SCAN+D3 single point, 2 runs (2 atoms): 1 s (9×9×9 k-mesh) and 3 s (6×6×6 k-mesh, spin-polarised) on 4 vCPUs (Intel Xeon).", "r²SCAN+D3 relaxation (2 atoms, 6×6×6 k-mesh, 4 steps): 3 s on 4 vCPUs (Intel Xeon).", "r²SCAN+D3 single point with band energies, 2 runs (2 atoms, 6×6×6 k-mesh): 1 s (bands at 6 k-points) and 2 s (bands at 46 k-points) on 4 vCPUs (Intel Xeon).", "s-dftd3, D3 dispersion energies at several volumes (2 atoms): 1 s on 4 vCPUs (AMD EPYC).", "Together these used 92 vCPU-seconds."]}}